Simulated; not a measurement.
{"formula": "Li3Ba2HgSb4", "space_group": "P-4m2", "property": "Mössbauer parameters", "of": {"nucleus": "121Sb"}, "method": {"name": "r²SCAN+rVV10", "program": "dft", "known_error": "In our tests its isomer shifts missed 16 measured ones by 0.5 mm/s on average, and its quadrupole couplings missed 83 measured ones of various elements, three of them Sb's, by 10% in the median."}, "notes": ["The parameters are for atoms at rest. Velocities are for the γ ray of 37.13 keV. The coupling is eQVzz, for the ground level's tabulated quadrupole moment Q of −543 mb (Stone, IAEA, INDC(NDS)-0833, 2021). A site's number counts its element's sites in the structure's order.", "The isomer shift is against InSb, from the density at the nucleus by a straight line that is fitted to the measured shifts of 16 sites. In our tests that line put InSb itself at +0.47 mm/s, and not at zero. How well it ranks similar crystals hasn't been tested.", "Spin–orbit coupling is left out, which can move the gradients at and beside Hg and Sb. In our tests it moved some heavy elements' by next to nothing, and Bi's in Bi₂Se₃ by over half."], "structure": {"cell": {"a": 4.78, "c": 11.647}, "sites": [["Li", "1a", 0, 0, 0], ["Li", "2g", 0, 0.5, 0.3749], ["Ba", "2g", 0, 0.5, 0.7453], ["Hg", "1b", 0.5, 0.5, 0], ["Sb", "1c", 0.5, 0.5, 0.5], ["Sb", "1d", 0, 0, 0.5], ["Sb", "2g", 0, 0.5, 0.1423]], "relaxed_in": "r²SCAN+rVV10", "starting_structure": "a calculated one from the Alexandria database"}, "values": {"sites": {"Sb1": {"isomer_shift_mm_per_s": -1.01, "quadrupole_coupling_mm_per_s": 15.78, "Vzz_1e21_V_per_m2": -36.0, "asymmetry": 0, "Vzz_axis": "along c"}, "Sb2": {"isomer_shift_mm_per_s": -1.03, "quadrupole_coupling_mm_per_s": 16.92, "Vzz_1e21_V_per_m2": -38.6, "asymmetry": 0, "Vzz_axis": "along c"}, "Sb3": {"isomer_shift_mm_per_s": 1.05, "quadrupole_coupling_mm_per_s": 9.54, "Vzz_1e21_V_per_m2": -21.8, "asymmetry": 0.78, "Vzz_axis": "at right angles to c"}}, "mean_isomer_shift_mm_per_s": 0.02}, "ground_state": {"method": "r²SCAN+rVV10", "program": "dft", "energy_above_hull_meV_per_atom": 0, "magnetic_order": "none"}, "notes_on_the_results": {"notes": ["By Löwdin's projections, Sb1's valence shell holds 1.68 s and 3.77 p electrons, of which the p orbital along the axis of Vzz holds 1.51 electrons, and the two across it 1.13 each on average; Sb2's valence shell holds 1.68 s and 3.77 p electrons, of which the p orbital along the axis of Vzz holds 1.52 electrons, and the two across it 1.13 each on average; Sb3's valence shell holds 1.61 s and 4.28 p electrons, of which the p orbital along the axis of Vzz holds 1.52 electrons, and the two across it 1.38 each on average. These counts move charge from anions to cations, so they compare only between sites with like neighbours, and to about 0.03 electron. In our tests such counts followed large changes of a gradient, but not always those of about 10%. In a few test crystals an s electron was worth about −19 mm/s of shift, and a p electron +1."]}, "run_times": {"this_property": ["r²SCAN+rVV10 single point with electric field gradients, 2 runs (10 atoms): 20 s (726 k-points) and 33 s (1,440 k-points) on 16 vCPUs (Intel Xeon).", "r²SCAN+rVV10 single point (10 atoms, 384 k-points): 66 s on 4 vCPUs (Intel Xeon).", "Together these used 19 vCPU-minutes."]}}